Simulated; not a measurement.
{"formula": "Zr3Sn2Se8", "space_group": "C2/m", "property": "point defect", "of": {"defect": "Zr on Sn's site"}, "method": {"name": "DD-RSH-CAM supercell at one k-point, with the atoms held where r²SCAN+rVV10 left them after a search in PBEsol, and corrected for its size", "program": "VASP 6.6.1, with our DFT code for the band gap and the permittivities, and pydefect 0.10.1 for the correction"}, "notes": ["Charges from +2 to 0 were calculated, in a supercell of 52 atoms whose images lie 10.2 Å apart. There, at one mean-value k-point, away from Γ, VASP relaxed ten defect structures with PBEsol, and then, with r²SCAN+rVV10, the best at each charge that the defect held. A relaxation stops, often at its first step in the second functional, once it is predicted to gain under 4 meV more in the first or 8 meV in the second, and that gain is counted. One that runs out of steps may have up to 50 meV left. The size correction (after Kumagai and Oba) uses a static permittivity of 35 to 97 by axis.", "Only the nearest neighbours are listed, so longer bonds may be left out.", "A shallow level's depth isn't the hybrid's own, since the model takes its mass and permittivity from the study in r²SCAN."], "caution": "Some of these results are doubtful; see the notes after them.", "values": {"host_band_gap_eV": 0.85, "stable_charges": [2, 1, 0], "further_charges_may_be_stable": true, "transition_levels": [{"charges": "+2/+1", "above_valence_band_eV": 0.85, "below_conduction_band_eV": 0.0, "kind": "shallow donor"}, {"charges": "+1/0", "above_valence_band_eV": 0.85, "below_conduction_band_eV": 0.0, "kind": "shallow donor"}]}, "structure": {"cell": {"a": 14.494, "b": 7.68, "c": 6.749, "beta": 107.25}, "sites": [["Zr", "2a", 0, 0, 0], ["Zr", "4h", 0, 0.2623, 0.5], ["Sn", "4i", 0.2513, 0, 0.8341], ["Se", "4i", 0.1093, 0, 0.3982], ["Se", "4i", 0.3835, 0, 0.5614], ["Se", "8j", 0.1119, 0.2426, 0.9013]], "relaxed_in": "r²SCAN+rVV10", "starting_structure": "a calculated one from the Alexandria database"}, "ground_state": {"method": "r²SCAN+rVV10", "program": "our DFT code", "energy_above_hull_meV_per_atom": 82, "magnetic_order": "none"}, "notes_on_the_results": {"notes": ["VASP then ran DD-RSH-CAM on two of the defect's structures and on the perfect cell, with the atoms held. Those are the states that were stable in r²SCAN or might become so, with any other spin that lay lowest in PBEsol but that neither of the two could hold, and the hybrid hasn't tested any other charge. The valence-band top is the perfect cell's highest level, moved by r²SCAN's step from its k-point to the true top, and the gap of 0.9 eV is DD-RSH-CAM's by our DFT code. These values leave out spin–orbit coupling, which hardly changes the ground state's gap. DD-RSH-CAM's share of exact exchange falls from 100% at short range to 8% at long range, which is the inverse of the crystal's electronic permittivity, and is half way between at 0.4 Å. Where a band edge is made of d levels whose shell isn't full, DD-RSH-CAM's gap can be far too wide: by 1 to 3 eV in the monoxides from MnO to NiO (Liu et al., 2020, J. Phys.: Condens. Matter 32, 015502). In our tests it is 0.7 eV too wide in TiO₂, whose shell is empty, and in LiCoO₂, whose cobalt has no moment, it is 6.5 eV where HSE06 gives 4.2.", "As the Fermi level rises through the gap, the defect's charge goes from +2 to +1, then 0. (+2/+1) is shallow: no deeper state of its electron was found, and a hydrogen-like model with a calculated band mass of 0.4 free-electron masses binds it by under 0.01 eV. (+1/0) is shallow: no deeper state of its electron was found, and a hydrogen-like model with a calculated band mass of 0.4 free-electron masses binds it by under 0.01 eV. No negative state was found to be stable in the gap.", "Counting from the valence-band top, the study from r²SCAN+rVV10's energies, in HSE06's gap of 0.9 eV, has (+2/+1) shallow, under 0.01 eV from the conduction-band bottom by a hydrogen-like model; (+1/0) shallow, under 0.01 eV from the conduction-band bottom by a hydrogen-like model.", "At a charge of +2, it has 6 Se at 2.70 to 2.88 Å, where Sn had 6 Se at 2.88 to 3.05 Å.", "Where Zr has a partly filled d or f shell, its levels are less sure, since its structures and spins come from semilocal functionals, and a hybrid too can misplace such a shell. No run was made at a negative charge, since the search stops where PBEsol shows no level of the defect's own for more electrons, so such a state isn't ruled out.", "The remaining notes are on the crystal's structure and ground state.", "At its size, the gap in r²SCAN+rVV10 is typically 20 to 40% too narrow, by our tests, and can be under half the real one."], "on_the_method": {"known_error": "This sort of defect wasn't checked systematically, but donors' levels deeper than 0.1 eV were 0.4 eV from measured ones on average, and anion vacancies' 0.2 eV."}}, "run_times": {"this_property": ["Our DFT code, r²SCAN DFPT permittivity and Born charges with their ground state (13 atoms, 72 k-points, 252-point k-mesh for the density and further k-points of its own for the field's response): 6.1 min on 16 vCPUs (Intel Xeon).", "Our DFT code, RPA@r²SCAN dielectric matrix at one q-point with its ground state (13 atoms, 2 k-points, 1,496 empty bands, 150 eV screening cutoff): 63 s on 16 vCPUs (Intel Xeon).", "Our DFT code, DD-RSH-CAM single point (13 atoms, 48 k-points): 3.4 min on 16 vCPUs (AMD EPYC).", "Our DFT code, DD-RSH-CAM's screened stand-in single point with band energies (13 atoms, 48 k-points, bands at 3 k-points): 6.7 min on 16 vCPUs (Intel Xeon).", "Our DFT code, r²SCAN single point, 2 runs (13 atoms): 13 s (30 k-points) and 20 s (120 k-points) on 4 vCPUs (Intel Xeon).", "Our DFT code, r²SCAN single point with band energies, 2 runs (13 atoms, 72 k-points): 12 s (bands at 37 k-points) and 16 s (bands at 117 k-points) on 16 vCPUs (AMD EPYC).", "Our DFT code, r²SCAN single point with band energies, 2 runs (13 atoms): 17 s (60 k-points, bands at 4 k-points) and 19 s (72 k-points, bands at 17 k-points) on 4 vCPUs.", "Our DFT code, HSE06 single point with band energies (13 atoms, 48 k-points, bands at 3 k-points): 7.1 min on 16 vCPUs (Intel Xeon).", "Our DFT code, r²SCAN DFPT Γ-point phonons, permittivity and Born charges with their ground state (13 atoms, 72 k-points, 252-point k-mesh for the density and further k-points of its own for the field's response): 5.4 min on 16 vCPUs (Intel Xeon).", "pydefect, finite-size charge corrections, 8 runs: 2 to 3 s each on 4 vCPUs (AMD EPYC), summing to 19 s.", "Its runs, timed or not, include those on the perfect crystal, and the semilocal search for the defect's structures."]}}